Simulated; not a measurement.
{"material": "amorphous SiO₂/largely crystalline HfO₂ with an oxide layer of 75% Y and 25% Eu", "family": "dipole layers between amorphous silica and largely crystalline hafnia", "design": {"dopant": "Y", "codopant": "Eu", "share": 25}, "added_cations_1e14_per_cm2": {"Eu": 1.81, "Y": 5.44}, "method": "Learned potentials made this structure. NEP89 quenched the two films, and PET-MAD relaxed them, and then, with every mass set to 25 u, melted the middle of the stack at 5000 K, held it at 3200 K for 4.5 ps, cooled it to 1400 K in 9 ps and then to 100 K, and relaxed it. r²SCAN in VASP at 420 eV (PAW, Γ point, dipole correction) then relaxed it for up to 12 steps, towards 0.12 eV/Å. Atoms tagged 0 stayed where the potentials put them, and those tagged 2 moved as one body. A threshold shift is the vacuum step of a blank, which is the same stack with a layer of HfO₂, less this stack's. The learned potential is poor for open 4f shells, so it melted Y in place of Eu, and only the DFT relaxation tells the two apart. There Eu is trivalent, with its 4f electrons held in the core, so their levels are left out of the gap. Our DFT code has no PAW file of Eu, Gd or Yb with 4f in the core, so VASP calculated these cells. The undoped ones are our DFT code's.", "check_against_measurements": "This method missed its check: for six elements, differences between mean shifts were 0.32 V off, where 0.25 was allowed and predicting no change gives 0.44. That supports a large change's direction, and not its size. The other quantities are unchecked. No measured shift was compared for Eu. Measured with Y alone, in other stacks: −0.14 V for 0.1 nm of its oxide, and −0.22 V for 0.7 nm (Zheng et al., IEEE Transactions on Electron Devices, 2022).", "limits": "There is no silicon channel, gate metal or fixed charge, and the layer was put at the interface by hand. The potentials have no explicit long-range electrostatics. PET-MAD's energies favour large dipoles more than r²SCAN's do, so it probably exaggerates differences between layers. The slab's free faces can set its gap. The melt's height is fixed by an assumed volume for each oxide, which the added thickness mostly repeats.", "note": "This is one small glass. Its step scatters from glass to glass by 0.6 to 1.2 V, depending on the layer, so only the mean of many is a prediction. A state's shares are of its weight inside VASP's PAW spheres, and another division would give other shares.", "zero_of_the_shifts": "The blank only adds HfO₂ to HfO₂, which should shift nothing, yet its vacuum step lies 0.26 ± 0.05 V from that of the stack with no layer, for an unknown cause. So the zero of these shifts is unsure by about that much, and those from the blank were mostly more negative than the measured ones.", "threshold_shift_of_all_cells_V": {"mean": -0.601, "standard_error": 0.073, "cells": 128, "mean_from_the_stack_with_no_layer": -0.336}, "r2SCAN": {"vacuum_step_hafnia_less_silica_eV": -0.215, "slab_gap_eV": 4.18, "highest_filled_state_shares": {"Si": 0.0, "O": 0.94, "Hf": 0.06, "Y": 0.0, "Eu": 0.0}, "lowest_empty_state_shares": {"Si": 0.03, "O": 0.17, "Hf": 0.63, "Y": 0.08, "Eu": 0.08}, "threshold_shift_V": -1.19, "largest_force_left_eV_per_angstrom": 0.11, "dopants": {"Eu": {"effective_coordination_number": 4.99, "oxygen_bond_angstrom": 2.302, "share_of_its_oxygens_on_Si": 0.6, "share_of_its_oxygens_on_Hf": 0.5}, "Y": {"effective_coordination_number": 5.38, "oxygen_bond_angstrom": 2.254, "share_of_its_oxygens_on_Si": 0.35, "share_of_its_oxygens_on_Hf": 0.74}}, "Si_O_Si_bridges": 42, "oxygens_on_one_Si": 12, "O_O_bonds": 0}, "structure_from_the_learned_potentials": {"cell_angstrom": [10.5, 10.5, 29.0], "elements": "Si O Si O O Si Si O Si O O O O Si O Si O O O O Si O Si O O Si Si Si O O O O Si O O Si O O O Si O O O Si O Si O O O O O O O Si Si O O O O O O O Si Si Si O Si O O Si O O O Hf O O O Hf Hf O Hf O O O O O O O O O O Hf O O O Hf O O O Hf O O O O O Hf O O O Hf O Hf O Hf Hf O Hf O O O O O Hf Hf O Hf Hf O O O Hf O Hf Hf O O Hf O O O Hf O Hf Hf O Y Eu O O Y Eu O O O O O Y Y Y O O O O Y", "tags": "00001100011011111111101000011110101011010100110101001100111000000000110012211121221212212221111111212211222122122122121112221111221221122122211111111111111111111111", "positions_angstrom": [[4.75, 7.036, 8.666], [2.42, 5.132, 5.92], [0.911, 1.338, 6.185], [9.968, 1.146, 5.416], [8.082, 0.428, 12.066], [7.201, 5.55, 9.316], [4.015, 5.354, 6.298], [6.361, 6.863, 8.876], [9.177, 10.267, 5.849], [10.155, 7.56, 9.791], [2.302, 1.253, 10.384], [8.077, 5.046, 8.019], [8.159, 3.742, 16.259], [3.024, 10.368, 9.863], [6.152, 4.503, 10.02], [1.272, 6.485, 12.848], [2.134, 3.932, 10.576], [0.794, 7.236, 14.157], [4.321, 0.498, 9.062], [1.956, 9.184, 9.284], [1.479, 4.765, 9.347], [4.184, 5.686, 7.907], [3.558, 7.96, 11.451], [8.884, 2.545, 8.131], [4.571, 6.675, 5.51], [6.017, 2.934, 6.273], [1.333, 4.062, 6.514], [6.668, 1.193, 11.684], [10.389, 6.024, 12.032], [5.425, 4.878, 12.672], [3.549, 9.604, 11.24], [9.097, 10.41, 7.489], [7.183, 2.452, 16.251], [2.568, 8.235, 5.529], [2.316, 2.233, 12.825], [8.727, 3.839, 7.158], [0.177, 10.408, 12.15], [6.63, 1.109, 10.048], [7.56, 3.459, 6.068], [9.803, 6.132, 10.537], [10.188, 4.301, 6.521], [6.864, 2.823, 11.92], [1.618, 2.688, 5.679], [0.97, 7.788, 8.882], [1.807, 6.366, 9.05], [9.601, 0.947, 11.596], [4.386, 8.223, 7.606], [9.792, 2.238, 12.609], [6.209, 0.022, 7.525], [9.645, 0.976, 9.976], [0.701, 8.116, 7.347], [10.209, 9.089, 5.329], [10.386, 4.872, 9.672], [2.716, 2.561, 11.253], [6.171, 10.5, 5.895], [0.667, 1.459, 7.785], [8.198, 5.955, 10.546], [4.341, 2.908, 11.329], [4.152, 7.259, 10.129], [5.818, 1.536, 5.434], [7.659, 10.104, 5.319], [1.819, 3.884, 8.035], [4.148, 8.184, 5.983], [5.887, 1.155, 8.635], [1.2, 8.951, 6.043], [4.926, 4.071, 5.881], [9.696, 1.158, 8.375], [5.078, 9.391, 5.394], [7.029, 2.223, 14.601], [5.67, 3.88, 11.444], [1.77, 10.483, 6.055], [5.759, 2.565, 7.844], [7.674, 6.328, 17.834], [4.438, 2.603, 23.256], [0.438, 9.607, 21.668], [6.998, 4.313, 20.075], [0.579, 1.873, 15.594], [0.873, 6.198, 19.23], [7.104, 7.853, 22.154], [9.397, 10.001, 18.532], [4.441, 6.102, 23.255], [3.295, 0.854, 23.678], [6.656, 9.373, 17.788], [5.737, 7.852, 23.626], [9.892, 7.625, 19.425], [0.44, 6.105, 21.668], [5.689, 9.606, 21.67], [10.346, 5.084, 17.783], [0.485, 4.353, 23.623], [8.214, 2.603, 21.865], [8.217, 6.104, 21.863], [0.812, 0.855, 13.791], [3.618, 7.988, 15.414], [2.281, 5.277, 13.137], [1.29, 9.986, 17.557], [8.298, 8.201, 18.276], [8.009, 1.02, 16.505], [1.527, 0.718, 19.99], [8.545, 4.354, 23.676], [0.708, 3.656, 16.521], [5.686, 2.605, 21.669], [3.297, 7.854, 23.677], [6.139, 8.93, 14.902], [1.818, 7.896, 20.004], [0.435, 2.602, 21.665], [9.69, 2.602, 23.253], [3.294, 4.354, 23.681], [2.058, 6.559, 17.599], [5.736, 4.352, 23.626], [9.693, 9.602, 23.256], [6.911, 0.849, 20.027], [9.689, 6.102, 23.253], [0.488, 0.854, 23.625], [3.742, 5.478, 17.074], [1.853, 4.354, 22.152], [2.967, 9.604, 21.866], [5.698, 9.884, 19.59], [5.689, 6.103, 21.668], [4.772, 5.204, 15.33], [6.913, 8.056, 19.971], [2.183, 2.421, 17.99], [8.547, 0.855, 23.68], [4.44, 9.604, 23.255], [7.103, 0.854, 22.155], [4.102, 0.148, 16.165], [8.891, 5.807, 16.318], [4.971, 8.766, 16.724], [10.097, 2.308, 18.032], [2.964, 2.604, 21.867], [2.967, 6.102, 21.866], [3.126, 0.587, 17.845], [5.737, 0.855, 23.627], [1.853, 0.853, 22.151], [0.564, 9.399, 19.56], [4.455, 4.592, 18.659], [8.215, 9.604, 21.872], [1.855, 7.854, 22.152], [4.007, 9.256, 18.44], [8.546, 7.851, 23.68], [0.487, 7.855, 23.624], [7.102, 4.354, 22.152], [1.528, 4.408, 19.979], [9.932, 0.602, 16.874], [0.888, 2.563, 19.498], [2.509, 4.164, 15.952], [5.718, 2.737, 19.338], [5.777, 6.624, 14.142], [9.772, 10.323, 14.935], [5.086, 6.924, 17.479], [3.558, 3.968, 14.01], [7.591, 0.033, 14.451], [7.795, 5.848, 14.566], [5.697, 0.493, 12.746], [4.545, 7.837, 12.714], [2.051, 9.999, 14.344], [4.357, 1.004, 19.349], [4.142, 9.754, 13.869], [6.02, 6.036, 19.371], [8.506, 3.815, 13.881], [5.918, 2.512, 17.177], [2.057, 7.469, 11.768], [10.214, 4.593, 15.088], [9.512, 7.735, 16.617], [1.437, 8.232, 15.832]]}, "structure_after_r2SCAN": {"cell_angstrom": [10.5, 10.5, 29.0], "elements": "Si O Si O O Si Si O Si O O O O Si O Si O O O O Si O Si O O Si Si Si O O O O Si O O Si O O O Si O O O Si O Si O O O O O O O Si Si O O O O O O O Si Si Si O Si O O Si O O O Hf O O O Hf Hf O Hf O O O O O O O O O O Hf O O O Hf O O O Hf O O O O O Hf O O O Hf O Hf O Hf Hf O Hf O O O O O Hf Hf O Hf Hf O O O Hf O Hf Hf O O Hf O O O Hf O Hf Hf O Y Eu O O Y Eu O O O O O Y Y Y O O O O Y", "tags": "00001100011011111111101000011110101011010100110101001100111000000000110012211121221212212221111111212211222122122122121112221111221221122122211111111111111111111111", "positions_angstrom": [[4.75, 7.036, 8.666], [2.42, 5.132, 5.92], [0.911, 1.338, 6.185], [9.968, 1.146, 5.416], [8.282, 0.562, 12.052], [7.235, 5.579, 9.299], [4.015, 5.354, 6.298], [6.361, 6.863, 8.876], [9.177, 10.267, 5.849], [10.171, 7.554, 9.81], [2.341, 1.3, 10.337], [8.077, 5.046, 8.019], [8.721, 4.099, 16.041], [3.03, 10.39, 9.833], [6.175, 4.516, 9.886], [1.373, 6.503, 12.855], [2.259, 3.978, 10.537], [0.94, 7.242, 14.2], [4.334, 0.517, 9.039], [1.955, 9.2, 9.265], [1.52, 4.776, 9.347], [4.184, 5.686, 7.907], [3.594, 7.997, 11.429], [8.884, 2.545, 8.131], [4.571, 6.675, 5.51], [6.017, 2.934, 6.273], [1.333, 4.062, 6.514], [6.87, 1.285, 11.599], [10.446, 6.017, 12.063], [5.524, 4.902, 12.519], [3.596, 9.637, 11.191], [9.097, 10.41, 7.489], [7.712, 2.84, 16.025], [2.568, 8.235, 5.529], [2.584, 2.316, 12.748], [8.727, 3.839, 7.158], [0.366, 10.446, 12.111], [6.73, 1.048, 9.986], [7.56, 3.459, 6.068], [9.845, 6.13, 10.564], [10.188, 4.301, 6.521], [7.06, 2.914, 11.712], [1.618, 2.688, 5.679], [0.97, 7.788, 8.882], [1.806, 6.373, 9.023], [9.809, 0.996, 11.553], [4.386, 8.223, 7.606], [10.106, 2.343, 12.437], [6.209, 0.022, 7.525], [9.729, 0.95, 9.949], [0.701, 8.116, 7.347], [10.209, 9.089, 5.329], [10.432, 4.859, 9.722], [2.876, 2.602, 11.158], [6.171, 10.5, 5.895], [0.667, 1.459, 7.785], [8.235, 5.948, 10.55], [4.502, 2.883, 11.106], [4.111, 7.256, 10.098], [5.818, 1.536, 5.434], [7.659, 10.104, 5.319], [1.819, 3.884, 8.035], [4.148, 8.184, 5.983], [5.887, 1.155, 8.635], [1.2, 8.951, 6.043], [4.926, 4.071, 5.881], [9.696, 1.158, 8.375], [5.078, 9.391, 5.394], [7.558, 2.522, 14.397], [5.782, 3.885, 11.317], [1.77, 10.483, 6.055], [5.759, 2.565, 7.844], [8.235, 6.662, 17.459], [5.107, 2.9, 22.926], [1.107, 9.904, 21.337], [7.655, 4.608, 19.748], [1.033, 2.108, 15.373], [1.403, 6.484, 18.983], [7.773, 8.15, 21.823], [9.921, 10.294, 18.336], [5.11, 6.398, 22.925], [3.964, 1.15, 23.348], [7.196, 9.631, 17.423], [6.406, 8.148, 23.295], [10.455, 7.916, 19.13], [1.109, 6.402, 21.337], [6.358, 9.902, 21.339], [10.867, 5.474, 17.444], [1.154, 4.65, 23.292], [8.883, 2.9, 21.534], [8.886, 6.4, 21.532], [1.126, 0.967, 13.663], [4.025, 8.152, 15.263], [2.431, 5.32, 13.01], [1.807, 10.233, 17.327], [8.855, 8.495, 17.996], [8.53, 1.433, 16.398], [2.193, 0.973, 19.669], [9.214, 4.65, 23.345], [1.043, 3.926, 16.282], [6.355, 2.901, 21.339], [3.966, 8.151, 23.347], [6.494, 9.037, 14.66], [2.378, 8.179, 19.712], [1.104, 2.899, 21.334], [10.359, 2.899, 22.922], [3.963, 4.651, 23.35], [2.615, 6.863, 17.42], [6.405, 4.649, 23.295], [10.362, 9.899, 22.926], [7.543, 1.132, 19.705], [10.358, 6.399, 22.922], [1.157, 1.151, 23.294], [4.212, 5.675, 16.914], [2.522, 4.65, 21.821], [3.636, 9.901, 21.535], [6.318, 10.185, 19.283], [6.358, 6.4, 21.338], [5.142, 5.266, 15.166], [7.524, 8.348, 19.653], [2.787, 2.634, 17.687], [9.216, 1.152, 23.35], [5.109, 9.9, 22.924], [7.772, 1.15, 21.824], [4.572, 0.326, 15.933], [9.456, 6.2, 15.928], [5.438, 8.937, 16.507], [10.675, 2.627, 17.843], [3.633, 2.901, 21.536], [3.636, 6.399, 21.535], [3.667, 0.799, 17.647], [6.406, 1.152, 23.296], [2.522, 1.149, 21.82], [1.12, 9.665, 19.285], [4.998, 4.864, 18.502], [8.884, 9.9, 21.541], [2.524, 8.15, 21.821], [4.594, 9.486, 18.248], [9.215, 8.147, 23.349], [1.156, 8.151, 23.293], [7.772, 4.65, 21.821], [2.13, 4.696, 19.648], [10.419, 0.907, 16.718], [1.559, 2.836, 19.212], [2.834, 4.503, 15.84], [6.319, 3.034, 19.062], [6.108, 6.747, 13.983], [10.151, 10.552, 14.862], [5.632, 7.087, 17.153], [3.791, 4.094, 13.924], [7.931, 0.235, 14.46], [8.248, 6.108, 14.277], [5.873, 0.683, 12.677], [4.676, 7.882, 12.602], [2.366, 10.109, 14.198], [4.995, 1.275, 19.034], [4.449, 9.867, 13.712], [6.634, 6.305, 19.047], [8.988, 4.083, 13.595], [6.403, 2.91, 16.887], [2.086, 7.544, 11.78], [10.666, 4.79, 14.757], [10.041, 8.111, 16.362], [1.857, 8.439, 15.694]]}, "run_times": ["melt and quench of 2 cells with the learned potential PET-MAD, 64 runs (164 atoms): 2,312 to 5,777 s each on 4 vCPUs (AMD EPYC, Intel Xeon).", "r²SCAN relaxation in VASP, 128 runs (164 atoms): 1,114 to 4,416 s each on 16 vCPUs (AMD EPYC, Intel Xeon).", "HSE06 single point in VASP, 4 runs (164 atoms): 1,417 to 2,151 s each on 16 vCPUs (AMD EPYC)."]}